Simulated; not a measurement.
{"formula": "K3B6O10Br", "space_group": "R3m", "property": "point defect", "of": {"defect": "Be on B's site", "site": ["B", "9b", 0.2461, 0.7539, 0.3359]}, "method": {"name": "HSE06 supercell at one k-point, with the atoms held where r²SCAN left them after a search in PBEsol, and corrected for its size", "program": "VASP 6.6.1, with our DFT code for the band gap and the permittivities, and pydefect 0.10.1 for the correction", "known_error": "Only two deep acceptors' levels were checked, which were 0.06 and 0.13 eV deeper than measured; it binds localised holes less deeply than our study in r²SCAN, by up to 2 eV in the widest gaps."}, "notes": ["Only the nearest neighbours are listed, so longer bonds may be left out.", "The remaining notes are on the crystal's structure and ground state.", "The gap in r²SCAN is typically 20 to 30% too narrow, by our tests."], "caution": "Some of these results are doubtful; see the notes after them.", "structure": {"cell": {"a": 10.114, "c": 8.859}, "sites": [["K", "9b", 0.1527, 0.8473, 0], ["B", "9b", 0.1501, 0.8499, 0.5538], ["B", "9b", 0.2461, 0.7539, 0.3359], ["O", "3a", 0, 0, 0.6624], ["O", "9b", 0.2222, 0.7778, 0.4928], ["O", "18c", 0.1002, 0.4328, 0.2572], ["Br", "3a", 0, 0, 0.2205]], "relaxed_in": "r²SCAN", "starting_structure": "a measured one from the Crystallography Open Database"}, "values": {"host_band_gap_eV": 6.65, "stable_charges": [0, -1], "further_charges_may_be_stable": true, "transition_levels": [{"charges": "0/-1", "above_valence_band_eV": null, "below_conduction_band_eV": null}]}, "ground_state": {"method": "r²SCAN", "program": "our DFT code", "energy_above_hull_meV_per_atom": 0, "magnetic_order": "none"}, "notes_on_the_results": {"notes": ["Charges from +3 to −1 were calculated, in a supercell of 80 atoms whose images lie 10.1 Å apart. There, at one mean-value k-point, away from Γ, VASP relaxed 15 defect structures with PBEsol, and then, with r²SCAN, the best at each charge that the defect held. A relaxation stops, often at its first step in the second functional, once it is predicted to gain under 4 meV more in the first or 8 meV in the second, and that gain is counted. One that runs out of steps may have up to 50 meV left. The size correction (after Kumagai and Oba) uses a static permittivity of 4.9 to 5.1 by axis. Of two sites it is on the one that is lowest at a charge of −1, by 0.81 eV in PBEsol. Its other charges were started only there, and on another site its levels may differ.", "VASP then ran HSE06 on two of the defect's structures and on the perfect cell, with the atoms held. Those are the states that were stable in r²SCAN or might become so, and the hybrid hasn't tested any other charge. The valence-band top is the perfect cell's highest level, moved by r²SCAN's step from its k-point to the true top, and the gap of 6.7 eV is HSE06's by our DFT code.", "As the Fermi level rises through the gap, the defect's charge goes from 0 to −1. (0/−1) isn't settled: at a charge of 0, the study in r²SCAN, with self-interaction taken out, traps its hole, and the hybrid binds it less than that study does, and by under 0.6 eV if at all, on a structure from that study. It isn't known whether the defect can turn positive.", "Counting from the valence-band top, the study from r²SCAN's energies, in the same gap, has (0/−1) at 1.99 eV. That study's energy at a charge of 0 isn't plain r²SCAN's, whose self-interaction tends to spread a carrier. The trapped hole's energy is taken from its orbital, as calculated in the same structure without that carrier.", "At a charge of −1, it has 4 O at 1.59 to 1.66 Å, where B had 4 O at 1.45 to 1.53 Å.", "With self-interaction taken out, the study in r²SCAN traps a hole 1.99 eV from the valence-band top, at a charge of 0. Methods can differ by half an eV or more on such a carrier, even on one structure.", "These further numbers aren't settled. A state at a charge of 0 isn't counted, since a carrier is bound less than in r²SCAN with its self-interaction taken out. If it is counted, then by HSE06's own states, at 0 and −1, (0/−1) lies 0.49 eV above the valence-band top.", "No starting structure put a second hole into the first one's distortion, so a state with two may lie lower than any here, which would deepen its level or add one.", "HSE06 often makes so wide a gap too narrow, by a few tenths of an eV or, in the widest, by over 2 eV, so levels may lie further from one edge or both than is given, and one just inside the true gap may be missed."]}, "run_times": {"this_property": ["Our DFT code, r²SCAN single point (20 atoms, 54 k-points): 11 s on 4 vCPUs (AMD EPYC).", "Our DFT code, HSE06 single point (20 atoms, 3×3×3 k-mesh): 18 s on 16 vCPUs (Intel Xeon).", "Our DFT code, r²SCAN single point with band energies (20 atoms, 100 k-points, bands at 4 k-points): 15 s on 4 vCPUs (Intel Xeon).", "Our DFT code, r²SCAN DFPT Γ-point phonons, permittivity and Born charges with their ground state (20 atoms, 54 k-points, further k-points of its own for the field's response): 35 s on 16 vCPUs (AMD EPYC).", "pydefect, finite-size charge corrections, 21 runs: 2 to 3 s each on 4 vCPUs, summing to 46 s.", "Its runs, timed or not, include those on the perfect crystal, and the semilocal search for the defect's structures."]}}